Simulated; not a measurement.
{"formula": "PbTeO3", "space_group": "P4_1", "property": "infrared spectrum", "method": {"name": "r²SCAN, from the harmonic vibrations at Γ and the Born charges", "program": "dft", "known_error": "In our tests of r²SCAN on 200 measured infrared and Raman lines of 41 crystals, half of the frequencies were within 1.6% and nine in ten within 7%, soft ones worst, but no intensity was compared with a measurement."}, "notes": ["By symmetry, the optical modes are 15B, seen in Raman spectra alone; and 14A + 14E, seen in both Raman and infrared spectra.", "Only a few kinds of bond are examined in naming a mode's motion, so it may also stretch others.", "The lines are at their harmonic, transverse frequencies. Stability away from Γ wasn't calculated. Intensities are areas, averaged over directions and for a mole of the formula as it's written. A relative one has the largest as 100, and is null where symmetry forbids the line. Brackets give the direction of the field that is absorbed. Only the main shares of the kinetic energy are given.", "r²SCAN can greatly overstate the polar distortion of a salt of Pb or Bi, and the frequencies and the static permittivity may then be well off.", "The values leave out spin–orbit coupling.", "The remaining notes are on the crystal's structure and ground state.", "The gap in r²SCAN is typically 20 to 30% too narrow, by our tests.", "With spin–orbit coupling a gap in r²SCAN is usually too narrow, so it needn't be nearer the real one than the gap without."], "values": {"infrared_active_lines": 28, "strongest_line_cm-1": 643, "its_intensity_km_per_mol": 1608, "total_intensity_km_per_mol": 4047, "highest_polar_longitudinal_frequency_cm-1": 761, "lines": [{"frequency_cm-1": 38, "symmetry": "A (∥ c)", "relative_intensity": 0, "raman_active": true, "kinetic_energy": "Pb 83%"}, {"frequency_cm-1": 38, "symmetry": "B", "relative_intensity": null, "raman_active": true, "kinetic_energy": "Pb 60%, Te 22%, O 17%"}, {"frequency_cm-1": 42, "symmetry": "B", "relative_intensity": null, "raman_active": true, "kinetic_energy": "Pb 44%, O 29%, Te 27%"}, {"frequency_cm-1": 47, "symmetry": "A (∥ c)", "relative_intensity": 2, "raman_active": true, "kinetic_energy": "Pb 63%, Te 27%"}, {"frequency_cm-1": 59, "symmetry": "E (⊥ c)", "relative_intensity": 1, "raman_active": true, "kinetic_energy": "Pb 64%, Te 20%, O 16%"}, {"frequency_cm-1": 62, "symmetry": "E (⊥ c)", "relative_intensity": 5, "raman_active": true, "kinetic_energy": "Pb 81%"}, {"frequency_cm-1": 70, "symmetry": "B", "relative_intensity": null, "raman_active": true, "kinetic_energy": "Pb 74%"}, {"frequency_cm-1": 72, "symmetry": "A (∥ c)", "relative_intensity": 4, "raman_active": true, "kinetic_energy": "Te 47%, Pb 34%, O 19%", "motion": "shifts TeO₃ groups"}, {"frequency_cm-1": 78, "symmetry": "B", "relative_intensity": null, "raman_active": true, "kinetic_energy": "Pb 59%, O 32%"}, {"frequency_cm-1": 91, "symmetry": "A (∥ c)", "relative_intensity": 0, "raman_active": true, "kinetic_energy": "Te 48%, O 42%", "motion": "shifts TeO₃ groups"}, {"frequency_cm-1": 96, "symmetry": "E (⊥ c)", "relative_intensity": 0, "raman_active": true, "kinetic_energy": "O 42%, Te 35%, Pb 23%"}, {"frequency_cm-1": 106, "symmetry": "A (∥ c)", "relative_intensity": 4, "raman_active": true, "kinetic_energy": "O 66%, Te 19%, Pb 15%"}, {"frequency_cm-1": 108, "symmetry": "E (⊥ c)", "relative_intensity": 12, "raman_active": true, "kinetic_energy": "Pb 43%, Te 31%, O 26%"}, {"frequency_cm-1": 115, "symmetry": "B", "relative_intensity": null, "raman_active": true, "kinetic_energy": "Te 50%, O 25%, Pb 25%", "motion": "shifts TeO₃ groups"}, {"frequency_cm-1": 123, "symmetry": "E (⊥ c)", "relative_intensity": 2, "raman_active": true, "kinetic_energy": "Te 60%, O 25%", "motion": "shifts TeO₃ groups"}, {"frequency_cm-1": 125, "symmetry": "A (∥ c)", "relative_intensity": 0, "raman_active": true, "kinetic_energy": "O 56%, Pb 27%, Te 17%", "motion": "turns TeO₃ groups"}, {"frequency_cm-1": 139, "symmetry": "B", "relative_intensity": null, "raman_active": true, "kinetic_energy": "Te 67%, O 20%", "motion": "shifts TeO₃ groups"}, {"frequency_cm-1": 149, "symmetry": "B", "relative_intensity": null, "raman_active": true, "kinetic_energy": "Te 47%, O 39%", "motion": "turns TeO₃ groups"}, {"frequency_cm-1": 155, "symmetry": "E (⊥ c)", "relative_intensity": 5, "raman_active": true, "kinetic_energy": "O 71%, Te 26%", "motion": "turns TeO₃ groups"}, {"frequency_cm-1": 177, "symmetry": "E (⊥ c)", "relative_intensity": 1, "raman_active": true, "kinetic_energy": "O 68%, Te 23%", "motion": "turns TeO₃ groups"}, {"frequency_cm-1": 182, "symmetry": "A (∥ c)", "relative_intensity": 0, "raman_active": true, "kinetic_energy": "O 70%, Te 26%", "motion": "turns TeO₃ groups"}, {"frequency_cm-1": 183, "symmetry": "B", "relative_intensity": null, "raman_active": true, "kinetic_energy": "O 90%", "motion": "turns TeO₃ groups"}, {"frequency_cm-1": 226, "symmetry": "A (∥ c)", "relative_intensity": 6, "raman_active": true, "kinetic_energy": "O 79%", "motion": "turns TeO₃ groups"}, {"frequency_cm-1": 235, "symmetry": "E (⊥ c)", "relative_intensity": 3, "raman_active": true, "kinetic_energy": "O 82%", "motion": "turns TeO₃ groups"}, {"frequency_cm-1": 242, "symmetry": "B", "relative_intensity": null, "raman_active": true, "kinetic_energy": "O 88%", "motion": "turns TeO₃ groups"}, {"frequency_cm-1": 284, "symmetry": "A (∥ c)", "relative_intensity": 7, "raman_active": true, "kinetic_energy": "O 81%, Te 17%", "motion": "bends TeO₃ groups"}, {"frequency_cm-1": 294, "symmetry": "A (∥ c)", "relative_intensity": 0, "raman_active": true, "kinetic_energy": "O 91%", "motion": "bends TeO₃ groups"}, {"frequency_cm-1": 316, "symmetry": "E (⊥ c)", "relative_intensity": 5, "raman_active": true, "kinetic_energy": "O 90%", "motion": "bends TeO₃ groups"}, {"frequency_cm-1": 326, "symmetry": "B", "relative_intensity": null, "raman_active": true, "kinetic_energy": "O 90%", "motion": "bends TeO₃ groups"}, {"frequency_cm-1": 327, "symmetry": "E (⊥ c)", "relative_intensity": 13, "raman_active": true, "kinetic_energy": "O 93%", "motion": "bends TeO₃ groups"}, {"frequency_cm-1": 357, "symmetry": "A (∥ c)", "relative_intensity": 10, "raman_active": true, "kinetic_energy": "O 94%", "motion": "bends TeO₃ groups"}, {"frequency_cm-1": 368, "symmetry": "B", "relative_intensity": null, "raman_active": true, "kinetic_energy": "O 97%", "motion": "bends TeO₃ groups"}, {"frequency_cm-1": 369, "symmetry": "B", "relative_intensity": null, "raman_active": true, "kinetic_energy": "O 93%", "motion": "bends TeO₃ groups"}, {"frequency_cm-1": 383, "symmetry": "E (⊥ c)", "relative_intensity": 5, "raman_active": true, "kinetic_energy": "O 95%", "motion": "bends TeO₃ groups"}, {"frequency_cm-1": 625, "symmetry": "A (∥ c)", "relative_intensity": 27, "raman_active": true, "kinetic_energy": "O 88%", "motion": "stretches Te–O antisymmetrically"}, {"frequency_cm-1": 635, "symmetry": "B", "relative_intensity": null, "raman_active": true, "kinetic_energy": "O 87%", "motion": "stretches Te–O antisymmetrically"}, {"frequency_cm-1": 643, "symmetry": "E (⊥ c)", "relative_intensity": 100, "raman_active": true, "kinetic_energy": "O 88%", "motion": "stretches Te–O antisymmetrically"}, {"frequency_cm-1": 645, "symmetry": "B", "relative_intensity": null, "raman_active": true, "kinetic_energy": "O 88%", "motion": "stretches Te–O antisymmetrically"}, {"frequency_cm-1": 649, "symmetry": "A (∥ c)", "relative_intensity": 1, "raman_active": true, "kinetic_energy": "O 91%", "motion": "stretches Te–O antisymmetrically"}, {"frequency_cm-1": 660, "symmetry": "E (⊥ c)", "relative_intensity": 22, "raman_active": true, "kinetic_energy": "O 90%", "motion": "stretches Te–O antisymmetrically"}, {"frequency_cm-1": 728, "symmetry": "A (∥ c)", "relative_intensity": 14, "raman_active": true, "kinetic_energy": "O 94%", "motion": "stretches Te–O symmetrically"}, {"frequency_cm-1": 733, "symmetry": "B", "relative_intensity": null, "raman_active": true, "kinetic_energy": "O 93%", "motion": "stretches Te–O symmetrically"}, {"frequency_cm-1": 746, "symmetry": "E (⊥ c)", "relative_intensity": 2, "raman_active": true, "kinetic_energy": "O 92%", "motion": "stretches Te–O symmetrically"}]}, "structure": {"cell": {"a": 5.363, "c": 11.998}, "sites": [["Pb", "4a", 0.2442, 0.2441, 0], ["Te", "4a", 0.2497, 0.2562, 0.4913], ["O", "4a", 0.018, 0.6143, 0.3387], ["O", "4a", 0.0634, 0.8801, 0.9521], ["O", "4a", 0.1215, 0.4773, 0.5976]], "relaxed_in": "r²SCAN", "starting_structure": "a calculated one from the Materials Project"}, "ground_state": {"method": "r²SCAN", "program": "dft", "energy_above_hull_meV_per_atom": 0, "magnetic_order": "none"}, "notes_on_the_results": {"notes": ["The Born charges, as means over directions and each element's atoms, are 3.45 for Pb, 3.49 for Te and −2.31 for O. A line's dipole needn't follow from the mean Born charges, since their principal values run from 2.21 to 4.48 for Te and from −3.84 to −1.11 for O."]}, "run_times": {"this_property": ["r²SCAN DFPT Γ-point phonons, permittivity and Born charges with their ground state (20 atoms, 36 k-points, further k-points of its own for the field's response): 4.5 min on 4 vCPUs (Intel Xeon Platinum 8375C)."]}}